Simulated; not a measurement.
{"formula": "LaMg2Sn2", "space_group": "P4/mmm", "property": "Bader charges", "method": {"name": "r²SCAN, with Bader's analysis of the density", "program": "our DFT code", "known_error": "In our tests on over 100 crystals, our DFT code's and VASP's mean charges of an element differed by 0.01 e in the median, and by about 0.3 e at most, in perchlorates, where our DFT code's match a calculation with all the electrons."}, "notes": ["A Bader charge is not an oxidation state: in a salt it's usually smaller, and in an alloy it also counts how the atoms share the space.", "Our own script averages the atoms' charges, and gives any maximum of the density on a bond between two like atoms of a non-metal or metalloid to those atoms.", "Electrons between the atoms, as in an electride, count as an atom's unless the density has a maximum there.", "The values leave out spin–orbit coupling."], "caution": "The crystal's structure or ground state is in some doubt; see the notes after the results.", "values": {"mean_charges_e": {"La": 1.44, "Mg": 1.34, "Sn": -2.07}, "mean_basin_volumes_Å3": {"La": 26.3, "Mg": 9.7, "Sn": 44.2}}, "structure": {"cell": {"a": 4.54, "c": 6.506}, "sites": [["La", "1a", 0, 0, 0], ["Mg", "2e", 0, 0.5, 0.5], ["Sn", "2h", 0.5, 0.5, 0.2145]], "relaxed_in": "r²SCAN", "starting_structure": "a calculated one from the Alexandria database"}, "ground_state": {"method": "r²SCAN", "program": "our DFT code", "energy_above_hull_meV_per_atom": 55, "magnetic_order": "none"}, "notes_on_the_results": {"notes": ["The remaining notes are on the crystal's structure and ground state.", "Another structure of this formula, one from Alexandria in space group I4/mmm, lies 20 meV per atom below the crystal."]}, "run_times": {"this_property": ["Our DFT code, r²SCAN single point with Bader charges (5 atoms, 640 k-points): 24 s on 4 vCPUs (Intel Xeon)."]}}